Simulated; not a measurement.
{"formula": "CsLiCeCl5", "space_group": "C2/c", "property": "effective masses", "method": {"name": "r²SCAN+U without spin–orbit coupling or phonons, as the bare bands' conductivity masses, averaged over each edge's carriers at 300 K", "program": "The DFT code and BoltzTraP2 26.3.1"}, "notes": ["A carrier's mass is the harmonic mean over directions.", "The distance to the next band is the least at one k-point, among the states within 0.1 eV of the edge.", "The moments are held in their order, which a real crystal may have lost at 300 K. Another order, even of nearly the same energy, can halve or double a heavy mass.", "Values are capped at 50 mₑ. A heavier mass is only rough, and the interpolation's noise can make it far too light.", "These masses can depend strongly on the U, and with the same U two codes differed by a quarter in one of our tests. Real carriers in such a crystal may hop as small polarons, which are left out.", "Coordinates of k are in the reciprocal axes of the conventional cell.", "The remaining notes are on the crystal's structure and ground state.", "In our tests on UO₂, CeO₂ and CeF₃, the gap in r²SCAN+U was about 1 to 3 eV too narrow (against the measured gaps in Chen and Kaltsoyannis, J. Phys. Chem. C 126, 11426, 2022; Lukens et al., Chemical Science, 2023; and Itoh et al., Journal of Luminescence, 2009).", "r²SCAN+U can choose the wrong magnetic order, or give one to a crystal that really has none."], "caution": "Some of these results are doubtful; see the notes after them.", "structure": {"cell": {"a": 9.242, "b": 12.48, "c": 10.384, "beta": 112.85}, "sites": [["Cs", "4e", 0, 0.3469, 0.25], ["Li", "4e", 0, 0.6917, 0.25], ["Ce", "4a", 0, 0, 0], ["Cl", "4e", 0, 0.0762, 0.25], ["Cl", "8f", 0.0994, 0.2021, 0.6085], ["Cl", "8f", 0.1953, 0.426, 0.9162]], "relaxed_in": "r²SCAN+U (U = 1 eV on Ce)", "starting_structure": "a calculated one from the Alexandria database"}, "values": {"electron_mass_mₑ": "over 50", "electron_masses_by_direction_mₑ": {"along c": "over 50", "along b": "over 50", "normal to the bc plane": "over 50"}, "electron_density_of_states_mass_mₑ": 26, "effective_density_of_conduction_states_at_300_K_per_cm3": 3.4e+21, "conduction_bottom_at": "zone-boundary point k = (0, 0, 0.5)", "distance_to_the_next_conduction_band_of_its_spin_eV": 0.02, "hole_mass_mₑ": "over 50", "hole_density_of_states_mass_mₑ": 27, "effective_density_of_valence_states_at_300_K_per_cm3": 3.5e+21, "valence_top_at": "zone-boundary point k = (0.5, 0.5, 0)", "distance_to_the_next_valence_band_of_its_spin_eV": 2.01}, "ground_state": {"method": "r²SCAN+U", "program": "dft", "energy_above_hull_meV_per_atom": 47, "magnetic_order": "antiferromagnetic", "kind_of_order_is_decided_in_this_method": false}, "notes_on_the_results": {"notes": ["Electrons, whose edge lies at the zone-boundary point k = (0, 0, 0.5): 54 mₑ along c, 540 along b and 1100 normal to the bc plane, with a harmonic mean of 140. Their density-of-states mass, with all bands and valleys, is 26.1 mₑ. At the edge's own wavevector, the next band of its spin lies 0.05 eV higher. Among the states within 0.1 eV of the edge, that vertical distance falls to about 0.02 eV.", "The valence band comes within 0.02 eV of its top at the zone-boundary point k = (0, 0, 0.5) too.", "Holes, whose edge lies at the zone-boundary point k = (0.5, 0.5, 0): over 100000 mₑ in all directions. Their band comes within 0.02 eV of that edge at the zone-boundary point k = (0, 0, 0.5), where the gap counts as direct. Their density-of-states mass, with all bands and valleys, is 27.1 mₑ. At the edge's own wavevector, the next band of its spin lies 2.06 eV lower. Among the states within 0.1 eV of the edge, that vertical distance falls to about 2.01 eV.", "The gap of these bands, 2.14 eV, is well under HSE06's, 4.82, so their edges may be other states than the real ones, or have other shapes.", "The conduction band may be cerium's 4f, which r²SCAN misplaces.", "The remaining notes are on the crystal's structure and ground state.", "The magnetic order is undecided, since the lowest states are too close to rank with confidence.", "The gap depends on the order: in r²SCAN+U and on the same k-points, another state, with a net moment of 1.0 μB per formula unit, has a gap that is 0.06 eV narrower."], "on_the_method": {"known_error": "We have no test on magnets or on bands as narrow as its electrons' and holes', whose masses depend strongly on the functional and the U, and whose real carriers often hop as small polarons."}}, "run_times": {"this_property": ["r²SCAN+U single point with band energies, 5 runs (16 atoms, 84 k-points, spin-polarised): from 99 s (bands at 50 k-points) to 9.1 min (bands at 320 k-points) on 16 vCPUs, summing to 17 min.", "BoltzTraP2, band interpolation and Boltzmann transport (16 atoms, 8 bands, 50 irreducible k-points): 3 s on 4 vCPUs (AMD EPYC).", "Together these used 4.6 vCPU-hours."]}}